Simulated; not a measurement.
{"formula": "PdGeSeS2", "space_group": "C2/m", "property": "point defect", "of": {"defect": "interstitial S"}, "method": {"name": "r²SCAN+rVV10 supercell at one k-point, searched from several starting structures in PBEsol, corrected for its size, and set against HSE06's band edges", "program": "VASP 6.6.1, with our DFT code for the band edges and the permittivity, and pydefect 0.10.1 for the correction"}, "notes": ["Only its likeliest places were calculated, so a lower one may have been missed. Only the nearest neighbours are listed, so longer bonds may be left out.", "The remaining notes are on the crystal's structure and ground state.", "The gap in r²SCAN+rVV10 is typically 20 to 30% too narrow, by our tests."], "values": {"host_band_gap_eV": 2.04, "stable_charges": [0], "further_charges_may_be_stable": true, "transition_levels": [], "formation_energy_with_fermi_level_at_valence_band_top_eV": {"0": 1.83, "-1": 3.93, "-2": 6.29}, "formation_energy_with_fermi_level_in_mid_gap_eV": 1.83, "growth_for_these_energies": {"favours_the_defect": "most", "chemical_potentials_from_elements_at_0_K_eV": {"S": -0.3}, "in_equilibrium_with": ["solid PdGeS₃ from the Materials Project", "solid PdGeSe₃ from Alexandria", "solid GeS₂ from the Materials Project", "solid PdSe₂ (structure by analogy)"]}, "opposite_growth": {"chemical_potentials_from_elements_at_0_K_eV": {"S": -0.3}, "in_equilibrium_with": ["solid PdGeS₃ from the Materials Project", "solid PdGeS (structure by analogy)"], "adds_to_formation_energy_eV": 0.01}}, "structure": {"cell": {"a": 14.324, "b": 3.502, "c": 9.364, "beta": 107.33}, "sites": [["Pd", "4i", 0.1174, 0, 0.4823], ["Ge", "4i", 0.4152, 0, 0.1904], ["Se", "4i", 0.4118, 0, 0.7071], ["S", "4i", 0.1294, 0, 0.9646], ["S", "4i", 0.3251, 0, 0.3476]], "relaxed_in": "r²SCAN+rVV10", "starting_structure": "a calculated one from the Open Quantum Materials Database"}, "ground_state": {"method": "r²SCAN+rVV10", "program": "our DFT code", "energy_above_hull_meV_per_atom": 2, "magnetic_order": "none"}, "notes_on_the_results": {"notes": ["Charges from 0 to −2 were calculated, in a supercell of 50 atoms whose images lie 10.1 Å apart. There, at one mean-value k-point, away from Γ, VASP relaxed a range of defect structures with PBEsol, and then, with r²SCAN+rVV10, the best at each charge that the defect held. A relaxation stops, often at its first step in the second functional, once it is predicted to gain under 4 meV more in the first or 8 meV in the second, and that gain is counted. One that runs out of steps may have up to 50 meV left. The size correction (after Kumagai and Oba) uses a static permittivity of 6.4 to 11.7 by axis.", "Aligned by the mean electrostatic potential, HSE06's valence-band top lies 0.46 eV below r²SCAN+rVV10's, and its conduction-band bottom 0.34 eV above r²SCAN+rVV10's, whose gap is 1.24 eV with the supercell's settings. Unless it is said below, a deep level stays put while those edges move, so its depth changes by that edge's shift.", "The defect is neutral at every Fermi level, with no level in the gap. No negative state was found to be stable in the gap (though the crossing (0/−1) lies only 0.06 eV inside the conduction band).", "At a charge of 0, it has 1 S at 2.05 Å and 1 Ge at 2.23 Å, and one S atom has moved 1.0 Å away from it.", "These energies put the crystal 2 meV per atom above its competing phases of other formulas, which is within the functional's error, so it is taken as level with them, which narrows the chemical potentials' range or fixes them. From its element at 0 K, whatever else that would form, it costs 0.30 eV less.", "No run was made at a positive charge, since the search stops where PBEsol shows no level of the defect's own for more holes, so such a state isn't ruled out. Its structures include those of a second search, for the crystal's doping limits, which chooses its own starting structures and charges. That search found the best at a charge of −1. Each of those new best structures, as PBEsol had it, was also relaxed at the charges beside its own, which gave no clearly lower state in which the defect holds its charge. Such a structure was kept in place of the first search's only if r²SCAN+rVV10 put it over 0.05 eV lower, both with and without the size correction and the band edges' moves."], "on_the_method": {"known_error": "This sort of defect wasn't checked systematically, but donors' levels deeper than 0.1 eV were 0.4 eV from measured ones on average, and anion vacancies' 0.6 eV; formation energies were 0.5 eV off for Schottky and Frenkel pairs, nearly all in halides, and a like calculation of neutral oxygen vacancies was 0.8 eV off."}}, "run_times": {"this_property": ["Our DFT code, r²SCAN single point, 2 runs (10 atoms): 11 s (60 k-points) and 23 s (225 k-points) on 4 vCPUs (AMD EPYC).", "Our DFT code, r²SCAN single point with band energies (10 atoms, 60 k-points, bands at 104 k-points): 9 s on 16 vCPUs (AMD EPYC).", "Our DFT code, r²SCAN single point with band energies, 2 runs (10 atoms, 60 k-points): 13 s (bands at 26 k-points) and 16 s (bands at 32 k-points) on 4 vCPUs (AMD EPYC).", "Our DFT code, HSE06 single point with band energies (10 atoms, 60 k-points, bands at 5 k-points): 2.2 min on 16 vCPUs (Intel Xeon).", "Our DFT code, r²SCAN single point with band energies (10 atoms, 96 k-points, bands at 4 k-points): 10 s on 4 vCPUs (Intel Xeon).", "Our DFT code, r²SCAN DFPT Γ-point phonons, permittivity and Born charges with their ground state (10 atoms, 60 k-points, further k-points of its own for the field's response): 56 s on 16 vCPUs (Intel Xeon).", "pydefect, finite-size charge corrections, 14 runs: 2 s each on 4 vCPUs (Intel Xeon), summing to 28 s.", "A calculation may also rest on runs that weren't added for it.", "Its runs, timed or not, include those on the perfect crystal, and any on an element, but not those behind its hull of competing phases."]}}